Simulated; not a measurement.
{"formula": "AgMg2InS4", "space_group": "I-42m", "property": "point defect", "of": {"defect": "Ag vacancy"}, "method": {"name": "HSE06 supercell at one k-point, with the atoms held where r²SCAN left them after a search in PBEsol, and corrected for its size", "program": "VASP 6.6.1, with our DFT code for the band gap and the permittivities, and pydefect 0.10.1 for the correction", "known_error": "This sort of defect wasn't checked systematically, but donors' levels deeper than 0.1 eV were 0.3 eV from measured ones on average, and anion vacancies' 0.5 eV; it binds localised holes less deeply than our study in r²SCAN, by up to 2 eV in the widest gaps."}, "notes": ["Charges from +1 to −1 were calculated, in a supercell of 48 atoms whose images lie 10.8 Å apart. There, at one mean-value k-point, away from Γ, VASP relaxed eight defect structures with PBEsol, and then, with r²SCAN, the best at each charge that the defect held. A relaxation stops, often at its first step in the second functional, once it is predicted to gain under 4 meV more in the first or 8 meV in the second, and that gain is counted. One that runs out of steps may have up to 50 meV left. The size correction (after Kumagai and Oba) uses a static permittivity of 7.4 to 7.6 by axis.", "Only the nearest neighbours are listed, so longer bonds may be left out.", "The remaining notes are on the crystal's structure and ground state.", "r²SCAN puts Cu's and Ag's filled d levels too high, so such a compound's gap is typically 0.6 to 1.1 eV too narrow, and can close."], "caution": "Some of these results are doubtful; see the notes after them.", "values": {"host_band_gap_eV": 2.82, "stable_charges": null, "transition_levels": [{"charges": "+1/-1", "above_valence_band_eV": null, "below_conduction_band_eV": null}]}, "structure": {"cell": {"a": 5.797, "c": 11.238}, "sites": [["Ag", "2a", 0, 0, 0], ["Mg", "4d", 0, 0.5, 0.25], ["In", "2b", 0, 0, 0.5], ["S", "8i", 0.2429, 0.2429, 0.3698]], "relaxed_in": "r²SCAN", "starting_structure": "a calculated one from the Alexandria database"}, "ground_state": {"method": "r²SCAN", "program": "our DFT code", "energy_above_hull_meV_per_atom": 15, "magnetic_order": "none"}, "notes_on_the_results": {"notes": ["VASP then ran HSE06 on three of the defect's structures and on the perfect cell, with the atoms held. Those are the states that were stable in r²SCAN or might become so, and the hybrid hasn't tested any other charge. The valence-band top is the perfect cell's highest level, moved by r²SCAN's step from its k-point to the true top, and the gap of 2.8 eV is HSE06's by our DFT code.", "As the Fermi level rises through the gap, the defect's charge seems to go from +1 to −1. (+1/−1) isn't settled: at a charge of 0, the study in r²SCAN, with self-interaction taken out, traps its hole, and the hybrid binds it less than that study does, and by under 0.6 eV if at all, on a structure from that study. Whatever that state's energy, the charges +1 and −1 cross 0.42 eV above the valence-band top and 2.40 eV below the conduction-band bottom, so the acceptor level is at least that deep. The charge of +1 may not be stable at all, since the state at a charge of 0 may lie lower.", "Counting from the valence-band top, the study from r²SCAN's energies, in the same gap, has (+1/0) unsettled at 0.03 eV; (0/−1) at 0.56 eV. That study's energy at a charge of 0 isn't plain r²SCAN's, whose self-interaction tends to spread a carrier. The trapped hole's energy is taken from its orbital, as calculated in the same structure without that carrier.", "At a charge of −1, its 4 nearest S (at first 2.57 Å away) move about 0.05 Å inwards. At a charge of +1, one S atom nearby moves 1.1 Å, and then has 1 S at 2.10 Å and 1 Mg at 2.56 Å, while one other S atom moves 1.0 Å.", "With self-interaction taken out, the study in r²SCAN traps a hole 0.56 eV from the valence-band top, at a charge of 0. Methods can differ by half an eV or more on such a carrier, even on one structure.", "These further numbers aren't settled. A state at a charge of 0 isn't counted, since a carrier is bound less than in r²SCAN with its self-interaction taken out. If it is counted, then by HSE06's own states, at +1, 0 and −1, the metastable (0/−1) lies 0.23 eV above the valence-band top. The energy of so spread a hole depends on the cell. At its one k-point, the perfect crystal's highest filled level lies 0.04 eV below the valence-band top, and the hole gains up to 0.12 eV by exchange with itself.", "The study in r²SCAN has these doubts, which the hybrid hasn't tested. With the Fermi level at the valence-band top, Mg on Ag's site and a distant vacancy of Mg together cost 1.0 eV less, so there this vacancy may turn into such a pair.", "HSE06 often makes so wide a gap too narrow, by a few tenths of an eV or, in the widest, by over 2 eV, so levels may lie further from one edge or both than is given, and one just inside the true gap may be missed."]}, "run_times": {"this_property": ["Our DFT code, r²SCAN single point (8 atoms, 75 k-points): 7 s on 4 vCPUs (AMD EPYC).", "Our DFT code, HSE06 single point (8 atoms, 75 k-points): 27 s on 16 vCPUs (AMD EPYC).", "Our DFT code, r²SCAN single point with band energies (8 atoms, 5×5×5 k-mesh, bands at 4 k-points): 8 s on 4 vCPUs (AMD EPYC).", "Our DFT code, r²SCAN DFPT Γ-point phonons, permittivity and Born charges with their ground state (8 atoms, 75 k-points, further k-points of its own for the field's response): 19 s on 16 vCPUs (AMD EPYC).", "pydefect, finite-size charge corrections, 13 runs: 2 to 5 s each on 4 vCPUs (AMD EPYC), summing to 31 s.", "Its runs, timed or not, include those on the perfect crystal, and the semilocal search for the defect's structures."]}}